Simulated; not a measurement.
{"formula": "Sr2NiPtO6", "space_group": "P2_1/c", "property": "electric field gradients and quadrupole couplings", "method": {"name": "r²SCAN+U (U = 2.4 eV on Ni)", "program": "our DFT code", "known_error": "In our tests on 74 crystals, none a known magnet or with a U, 83 quadrupole couplings lay typically 10% from the measured ones, but small ones can be far off, and in four salts with nearly degenerate d orbitals Fe's Mössbauer splittings were mostly 1.6 to 3 times too large."}, "notes": ["The gradients are for atoms at rest. Vzz is the tensor's principal value of largest size. A coupling is the size of eQVzz/h, for the isotope's tabulated quadrupole moment Q (Stone, IAEA, INDC(NDS)-0833, 2021). A site's number counts its element's sites in the structure's order.", "Spin–orbit coupling is left out, which can move the gradients at and beside Pt. In our tests it moved some heavy elements' by next to nothing, and Bi's in Bi₂Se₃ by over half.", "The gradient at Ni is less sure than the known error says. In our repeats of gradients over 0.3 × 10²¹ V/m² that passed our other checks, our DFT code's and VASP's sizes differed by over a quarter at 17 of 48 sites of Ni and 12 of 44 of Ir, against 4% of all others.", "The gradients are those of the magnetic state, whose order, uneven filling of the orbitals or slight distortion can give a site a gradient or an asymmetry that the structure's symmetry forbids. Where it makes a site's atoms differ, the largest is given. An NQR line leaves out the hyperfine field of that order, which would split it.", "The remaining notes are on the crystal's structure and ground state.", "The magnetic orders were compared without spin–orbit coupling, which is strong on Pt, and can change which is lowest.", "r²SCAN+U can choose the wrong magnetic order, or give one to a crystal that really has none."], "caution": "Some of these results are doubtful; see the notes after them.", "values": {"sites": {"Sr": {"Vzz_1e21_V_per_m2": -3.7, "asymmetry": 0.99, "isotope": "87Sr", "quadrupole_coupling_size_MHz": 27.3, "highest_NQR_line_MHz": 4.17}, "Ni": {"Vzz_1e21_V_per_m2": 0.1, "asymmetry": 0.78, "isotope": "61Ni", "quadrupole_coupling_size_MHz": 0.382, "highest_NQR_line_MHz": 0.21}, "Pt": {"Vzz_1e21_V_per_m2": null}, "O1": {"Vzz_1e21_V_per_m2": 12.2, "asymmetry": 0.19, "Vzz_axis": "towards a neighbouring Pt", "isotope": "17O", "quadrupole_coupling_size_MHz": 7.56, "highest_NQR_line_MHz": 2.25}, "O2": {"Vzz_1e21_V_per_m2": 12.2, "asymmetry": 0.18, "Vzz_axis": "towards a neighbouring Pt", "isotope": "17O", "quadrupole_coupling_size_MHz": 7.55, "highest_NQR_line_MHz": 2.25}, "O3": {"Vzz_1e21_V_per_m2": 12.3, "asymmetry": 0.25, "Vzz_axis": "towards a neighbouring Pt", "isotope": "17O", "quadrupole_coupling_size_MHz": 7.6, "highest_NQR_line_MHz": 2.25}}}, "structure": {"cell": {"a": 5.596, "b": 5.561, "c": 9.662, "beta": 125.35}, "sites": [["Sr", "4e", 0.2526, 0.0239, 0.7493], ["Ni", "2a", 0, 0, 0], ["Pt", "2d", 0.5, 0, 0.5], ["O", "4e", 0.1991, 0.0056, 0.2556], ["O", "4e", 0.2564, 0.7151, 0.0294], ["O", "4e", 0.3156, 0.2245, 0.0294]], "relaxed_in": "r²SCAN+U (U = 2.4 eV on Ni)", "starting_structure": "a calculated one from the Alexandria database"}, "ground_state": {"method": "r²SCAN+U", "program": "our DFT code", "energy_above_hull_meV_per_atom": 40, "magnetic_order": "ferromagnetic", "kind_of_order_is_decided_in_this_method": false}, "notes_on_the_results": {"notes": ["In 10²¹ V/m², Vzz comes out as +8.05 (asymmetry 0.11) at Pt. That isn't given as a value, since it's what is left of large parts that cancel, on which our codes have disagreed.", "By Löwdin's projections, O1's p orbital along the axis of Vzz holds 1.48 electrons, and the two across it 1.73 each on average; O2's p orbital along the axis of Vzz holds 1.48 electrons, and the two across it 1.73 each on average; O3's p orbital along the axis of Vzz holds 1.48 electrons, and the two across it 1.73 each on average. These counts move charge from anions to cations, so they compare only between sites with like neighbours, and to about 0.03 electron. In our tests such counts followed large changes of a gradient, but not always those of about 10%.", "At Sr and Ni, a coarser mesh of k-points may change the gradient by up to a quarter, or by 0.04 × 10²¹ V/m² where it is small.", "Where the asymmetry is near 1, Vzz's sign and axis say little.", "The remaining notes are on the crystal's structure and ground state.", "The magnetic order is undecided, since the lowest states are too close to rank with confidence.", "The electrons with a U may settle in several states, and this is the lowest that a search found in this cell.", "The crystal comes out as a metal with its U, which suits insulators: a U favours moments, and an order of charges or orbitals that would open a gap can be missed."]}, "run_times": {"this_property": ["Our DFT code, r²SCAN+U single point with electric field gradients, 2 runs (20 atoms, spin-polarised): 78 s (350 k-points) and 2.6 min (768 k-points) on 16 vCPUs (AMD EPYC).", "Our DFT code, r²SCAN+U single point (20 atoms, 350 k-points, spin-polarised): 93 s on 16 vCPUs (AMD EPYC).", "Together these used 87 vCPU-minutes."]}}